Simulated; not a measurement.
{"formula": "FeAl2O4", "space_group": "I4_1/amd", "property": "the formation energy and the cohesive energy", "method": {"name": "the RPA on formation and cohesion, starting from the crystal as relaxed in r²SCAN+U (U = 2.5 eV on Fe)", "program": "VASP 6.6.1", "as_run": ["VASP calculated the energy by the RPA, with exact exchange, on r²SCAN's orbitals, for the structure that r²SCAN+U relaxed, and moved no atom."], "in_general": "Exact exchange plus correlation in the random-phase approximation (RPA), on r²SCAN's orbitals, for the relaxed crystal, its elements and most free atoms, without vibrations. It takes metals and magnets. In our tests it missed 41 measured formation enthalpies by 0.05 eV per atom on average, and r²SCAN by 0.07. Twelve light insulators' cohesive energies were 0.1 to 0.4 eV per atom below the measurements in Goldzak et al. (2022). VASP gives the exchange and correlation energies. In a second check, our DFT code repeats them for the crystal and most elements, but no free atom. Our own scripts combine and extrapolate runs with several cutoffs, k-meshes, boxes and frozen cores.", "caveats": ["In our tests on six magnetic compounds with O, S or F and no f element, VASP's RPA missed the measured formation enthalpies by 0.05 eV per atom on average (r²SCAN by 0.08), and bound NiO 0.12 too weakly.", "The error is judged from the changes with the k-mesh and from tests against a second program. The cohesive energy's error also has an allowance for the free atoms, which is largest, and partly a guess, for an open d shell. Both errors leave out the RPA's own error."]}, "notes": ["VASP calculated the energy by the RPA, with exact exchange, on r²SCAN's orbitals, for the structure that r²SCAN+U relaxed, and moved no atom.", "In our tests on six magnetic compounds with O, S or F and no f element, VASP's RPA missed the measured formation enthalpies by 0.05 eV per atom on average (r²SCAN by 0.08), and bound NiO 0.12 too weakly. Our DFT code's RPA bound NiO and MnO 0.03 and 0.09 more weakly than VASP's did, so a formation energy's error allows 0.03 eV for each μB.", "The exact exchange has a correction for the frozen outer core of Al, from separate runs with and without those shells in the valence.", "The error is judged from the changes with the k-mesh and from tests against a second program. The cohesive energy's error also has an allowance for the free atoms, which is largest, and partly a guess, for an open d shell. Both errors leave out the RPA's own error. The calculations went as far as 32 k-points for FeAl₂O₄, with reduced cutoffs on the finest mesh."], "values": {"formation_energy_by_the_RPA_in_eV_per_atom": null, "cohesive_energy_by_the_RPA_in_eV_per_atom": null}, "structure": {"origin_choice": 2, "cell": {"a": 5.715, "c": 8.294}, "sites": [["Fe", "4a", 0, 0.75, 0.125], ["Al", "8d", 0, 0, 0.5], ["O", "16h", 0, 0.0284, 0.2682]], "relaxed_in": "r²SCAN+U (U = 2.5 eV on Fe)", "starting_structure": "a calculated one from the Materials Project"}, "notes_on_the_results": {"notes": ["Formation energy by the RPA: −2.82 ± 0.04 eV per atom, from ferromagnetic bcc Fe (space group Im-3m), fcc Al (space group Fm-3m) and O₂ molecules, whose energies were found beforehand. r²SCAN makes the moments of metallic Fe too large, so the magnetic part of its energy is the RPA's on PBEsol's orbitals, which in VASP raises the metal's energy by 0.03 eV for each Fe atom. Solid Fe and Al are as r²SCAN+rVV10 relaxed them.", "This result is too unsure to count as a result, since FeAl₂O₄'s electrons didn't settle in the same state in all of its runs.", "r²SCAN+U itself gives a formation energy of −2.860 eV per atom, from Fe's fitted energy and O₂'s fitted energy.", "Cohesive energy by the RPA: 5.74 ± 0.10 eV per atom, from free atoms, without zero-point motion. For comparison, it gives 4.2 ± 0.6 for ferromagnetic bcc Fe, 3.22 for fcc Al and 2.46 for O₂ molecules, in eV per atom.", "On the same structure as the RPA, exact exchange alone gives 4.1 eV per atom.", "FeAl₂O₄ was run with spin, in the magnetic order that it was relaxed in, and r²SCAN's orbitals give it up to 3.5 μB on an atom."]}, "run_times": {"this_calculation": ["Choice of k-meshes: 1 s on 4 vCPUs (AMD EPYC).", "VASP, r²SCAN ground state, 2 runs (14 atoms, spin-polarised): 32 s (2×2×2 k-mesh) and 2.9 min (6×6×6 k-mesh) on 16 vCPUs (AMD EPYC).", "VASP, RPA@r²SCAN total energy with its ground state (14 atoms, 2×2×2 k-mesh, 540 eV cutoff, all bands, 360 eV response cutoff, spin-polarised): 2.0 h on 32 vCPUs (Intel Xeon).", "VASP, EXX@r²SCAN energy with its ground state, 2 runs (14 atoms, 2×2×2 k-mesh, spin-polarised): 87 s to 4.8 min each on 16 vCPUs (AMD EPYC).", "VASP, RPA@r²SCAN total energy at reduced cutoffs with its ground state (14 atoms, 2×2×2 k-mesh, 400 eV cutoff, bands to 220 eV, 150 eV response cutoff, spin-polarised): 8.2 min on 16 vCPUs (AMD EPYC).", "VASP, RPA@r²SCAN total energy at reduced cutoffs with its ground state, 2 runs (14 atoms, 400 eV cutoff, bands to 220 eV, 150 eV response cutoff, spin-polarised): 8.7 min (16 k-points) and 46 min (32 k-points) on 32 vCPUs (AMD EPYC).", "Together these used 99 vCPU-hours."]}}